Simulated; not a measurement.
{"formula": "SnIrO4", "space_group": "Cmmm", "property": "Mössbauer parameters", "of": {"nucleus": "119Sn"}, "method": {"name": "r²SCAN", "program": "dft", "known_error": "In our tests its isomer shifts missed 27 measured ones by 0.12 mm/s on average, and its splittings were typically a quarter off, and too large for tin(II)."}, "notes": ["The parameters are for atoms at rest. Velocities are for the γ ray of 23.87 keV. The splitting has the sign of eQVzz, for the excited level's tabulated quadrupole moment Q of −132 mb (Stone, IAEA, INDC(NDS)-0833, 2021).", "The hyperfine field rests on the calculated magnetic order, leaves out its orbital and dipolar parts, and isn't given as a value. At Sb in Pd₂MnSb it was 15% too large (Phys. Rev. C 13, OSTI 7362589).", "The isomer shift is against CaSnO₃ or SnO₂, from the density at the nucleus by a straight line that is fitted to the measured shifts of 27 sites. How well it ranks similar crystals hasn't been tested.", "Spin–orbit coupling is left out, which can move the gradients at and beside Sn and Ir. In our tests it moved some heavy elements' by next to nothing, and Bi's in Bi₂Se₃ by over half.", "The gradients are those of the magnetic state, whose order, uneven filling of the orbitals or slight distortion can give a site a gradient or an asymmetry that the structure's symmetry forbids.", "The remaining notes are on the crystal's structure and ground state.", "Without a U, r²SCAN can turn an insulating oxide or halide with moments into a metal.", "The magnetic orders were compared without spin–orbit coupling, which is strong on Ir, and can change which is lowest.", "r²SCAN can give a metal moments that are too large, or that the real one lacks, and can choose the wrong order."], "structure": {"cell": {"a": 6.565, "b": 6.562, "c": 3.196}, "sites": [["Sn", "2a", 0, 0, 0], ["Ir", "2c", 0.5, 0, 0.5], ["O", "4g", 0.3161, 0, 0], ["O", "4j", 0, 0.1966, 0.5]], "relaxed_in": "r²SCAN", "starting_structure": "a calculated one from the Open Quantum Materials Database"}, "values": {"sites": {"Sn": {"isomer_shift_mm_per_s": 0.18, "quadrupole_splitting_mm_per_s": 0.45, "Vzz_1e21_V_per_m2": -5.21, "asymmetry": 0.56, "Vzz_axis": "along c", "contact_hyperfine_field_T": null}}}, "ground_state": {"method": "r²SCAN", "program": "dft", "energy_above_hull_meV_per_atom": 94, "magnetic_order": "antiferromagnetic"}, "notes_on_the_results": {"notes": ["At Sn the calculation gives a contact hyperfine field of zero.", "By Löwdin's projections, Sn's valence shell holds 0.84 s and 1.44 p electrons, of which the p orbital along the axis of Vzz holds 0.47 electrons, and the two across it 0.48 each on average. These counts move charge from anions to cations, so they compare only between sites with like neighbours, and to about 0.03 electron. In our tests an imbalance of under 0.2 electron followed the gradient poorly. In a few test crystals an s electron was worth about +3.6 mm/s of shift, and a p electron −0.4.", "The remaining notes are on the crystal's structure and ground state.", "Spin–orbit coupling takes the ground state's density of states at the Fermi level from 0.14 to 0.25 per eV per atom."]}, "run_times": {"this_property": ["r²SCAN single point with electric field gradients, 2 runs (12 atoms, spin-polarised): 22 s (640 k-points) and 39 s (1,300 k-points) on 16 vCPUs (AMD EPYC).", "r²SCAN single point (12 atoms, 640 k-points, spin-polarised): 32 s on 16 vCPUs (AMD EPYC).", "Together these used 25 vCPU-minutes."]}}